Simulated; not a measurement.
{"step": "Nb(CH3)3Cl* → Nb(CH3)3* + Cl*", "face": "NbSi₂(10-12)", "about": "Part of a network of reactions for the thermal atomic layer deposition of NbSi2 on itself. The slab was cut from the crystal at rev-vdW-DF2's lattice (a = 4.810, c = 6.607 Å), and is 7.6 Å thick, with its lowest 52% of atoms held and Si outermost. In rev-vdW-DF2 it had the lowest surface energy, by only 1 to 3%, of 24 endings of 6 low-index faces that aren't polar, each in its smallest cell, at chemical potentials midway between those of the film's equilibria with its two neighbouring solids. In rev-vdW-DF2's tests of this slab with Cl, CO and an adatom, a finer k-mesh than the energies' moved an energy of adsorption by up to 0.006 eV (0.5%), a wider cell (where the site was the same) by 0.01 eV (1.0%), and more held layers by 0.03 eV (2.5%), where the percentages are of those energies' mean size.", "method": "Plane-wave PAW DFT in our DFT code. rev-vdW-DF2 made the structures and vibrations, from starts that learned potentials proposed, and r²SCAN+rVV10, optB88-vdW and RPBE are single points on those structures. optB88-vdW is close kin to rev-vdW-DF2, so their agreement shows little, and RPBE has no dispersion, so it binds large fragments too weakly. A star marks what is adsorbed. Each fragment is alone in its cell on a clean face, where a film that grows is crowded and rough. Energies are electronic, with no zero-point energy unless they say so. The slab is Nb27Si60, with its lowest 45 atoms held, in a cell of 1.53 nm² by 25 Å, with a dipole correction. Its k-mesh is 2×2 shifted for structures and 3×3 shifted for energies, which are extrapolated from a Gaussian smearing of 0.2 eV. Each energy had a search for lower electronic states. rev-vdW-DF2's also tested for a magnet, and the other methods have spin only where it found one. Wavenumbers are with the slab held still, so by the reduced mass the stretch of a bond to one of its atoms is too low, by up to about half where that atom is much the lighter. Reactants and products are each at their lowest found, and apart, from runs that aren't among those timed here. Atoms count as bonded within 1.22 times the sum of their covalent radii plus 0.1 Å, and hollows of different stacking aren't told apart.", "search": "The learned potential PET-MAD began 18 scans and 40 guesses with the bonds half made, and refined the lowest, which it also tried at 24 other places. Another learned potential climbed from 32 copies of the lowest tops. A second search began from a low pose of Nb(CH3)3Cl* that DFT had relaxed, and DFT also tried pulling that apart. DFT tried 2 of the lowest paths, and a lower one may exist. Moves between sites and conformers are taken to be faster than the step. One calculator jumped between all these structures, which is the likely cause of any warning on its trajectory's energy.", "known_errors": ["Against 15 barriers of small molecules on Ru, Rh, Ir and NiAl, derived from measurements (three are those of functionals that match molecular beams, one of them RPBE), the mean absolute error was 0.41 eV (46% of the mean size) in rev-vdW-DF2, 0.50 (55%) in r²SCAN+rVV10, 0.35 (39%) in optB88-vdW and 0.16 (18%) in RPBE. On average rev-vdW-DF2 put the 7 from the gas 0.56 eV (77%) too low, the 5 splittings on the surface 0.29 eV (31%) too low and the 3 recombinations 0.28 eV (22%) too high. In rev-vdW-DF2, 29 differences between them of over 0.2 eV (0.87 on average) were 58% off, and 86% had the right sign. So rev-vdW-DF2 missed our pass mark (0.2 eV and 25%, with differences under 50% off and 85% right in sign). RPBE met it. Trends between faces are barely tested. No measured case had a halogen, a precursor or a large ligand, or was on Mo or a silicide.", "In all 26 whole reactions that were checked against tabulated enthalpies (of metal halides, carbonyls and RuO₄), all four methods put the way from the gaseous precursor to the film too far uphill, by a mean 1.6 to 1.9 eV a molecule (47% to 57% of the mean size). Their spread doesn't show this error, and how it's shared among the steps is unknown.", "A random 162 steps were searched again on PET-MAD alone, about three times as hard and from another seed. In rev-vdW-DF2 its top was over 0.1 eV lower (about 14% of a typical barrier) in 24, and that much higher in 11. Only 10 of the lower ones were converged saddles that lead to the products, and those were at most 0.5 eV lower.", "As a test of the program alone, VASP made r²SCAN+rVV10 single points on the same structures for 1099 steps of smaller fragments without spin. Its barriers differed from our DFT code's by a mean 0.004 eV (0.6% of their mean size), and by at most 0.03."], "outcome": "The top is a saddle that was converged on DFT's forces, with a negative curvature along its mode. DFT relaxations from its two sides gave the structures before and after it. Those could stop at 0.05 eV/Å, so either may be a shelf and no true minimum.", "top_above_the_reactants_eV": {"r²SCAN+rVV10": 0.47, "optB88-vdW": 0.28, "RPBE": 0.54}, "reaction_energy_eV": {"rev-vdW-DF2": -0.47, "r²SCAN+rVV10": -0.6, "optB88-vdW": -0.55, "RPBE": -0.54, "range": "0.13 eV, 24% of their mean size (0.13 eV without RPBE)", "signs": "agree"}, "rates": {"about": "By transition-state theory, at kT/h over the highest in free energy of the top and the two sides, with no tunnelling, diffusion or count of equivalent paths. Where two fragments meet, a constant is per site, and is to be multiplied by both coverages. The adsorbate's atoms vibrate harmonically on a rigid slab, with imaginary modes and those under 50 cm⁻¹ raised to that, which understates the entropy of what is loosely bound.", "°C": [200, 300, 400], "forward": {"rev-vdW-DF2_zero_point_change_to_the_top_eV": 0.04, "rev-vdW-DF2_prefactor_over_the_top_at_300_°C_per_s": "3.0e+12", "log10_rate_constant_per_s": {"rev-vdW-DF2": [7.9, 8.7, 9.3], "r²SCAN+rVV10": [7.0, 8.0, 8.7], "optB88-vdW": [9.1, 9.7, 10.1], "RPBE": [6.4, 7.4, 8.2], "range": [2.7, 2.3, 1.9], "range_without_RPBE": [2.1, 1.7, 1.4]}}, "backward": {"rev-vdW-DF2_zero_point_change_to_the_top_eV": 0.06, "rev-vdW-DF2_prefactor_over_the_top_at_300_°C_per_s": "1.2e+12", "log10_rate_constant_per_s": {"rev-vdW-DF2": [2.3, 4.0, 5.2], "r²SCAN+rVV10": [0.0, 2.1, 3.5], "optB88-vdW": [2.6, 4.2, 5.4], "RPBE": [0.0, 2.0, 3.5], "range": [2.6, 2.2, 1.9], "range_without_RPBE": [2.6, 2.1, 1.9]}}}, "in_rev-vdW-DF2": {"apart": {"Nb(CH3)3Cl*": "Nb to 2 Nb and 5 Si; C to 1 Nb and 1 Si; H to 1 Nb (×2); C to 1 Nb; Cl to 1 Si", "Nb(CH3)3*": "Nb to 2 Nb and 4 Si; C to 1 Nb (×2); H to 1 Nb (×2)", "Cl*": "Cl to 1 Nb and 1 Si"}, "along_the_path": {"before": {"eV_against_the_top_on_the_structures_mesh": -0.1, "parting_Nb1–Cl14_Å": 2.54, "bonded": "Nb to 2 Nb and 3 Si; C to 1 Nb; H to 1 Nb; C to 1 Si; Cl to 1 Nb"}, "top": {"eV_against_the_top_on_the_structures_mesh": 0.0, "parting_Nb1–Cl14_Å": 2.93, "bonded": "Nb to 2 Nb and 3 Si; C to 1 Nb; H to 1 Nb; C to 1 Si; Cl to 1 Nb and 1 Si"}, "after": {"eV_against_the_top_on_the_structures_mesh": -0.15, "parting_Nb1–Cl14_Å": 3.52, "bonded": "Nb to 2 Nb and 3 Si; C to 1 Nb; H to 1 Nb; C to 1 Si; Cl to 1 Nb and 1 Si"}}, "at_the_top": {"bonds_to_the_slab_Å": {"Nb1–Si(s)": [2.5, 2.57, 3.04], "Nb1–Nb(s)": [2.9, 3.02], "C2–Nb(s)": [2.45], "H3–Nb(s)": [2.19], "C10–Si(s)": [1.96], "Cl14–Nb(s)": [2.6], "Cl14–Si(s)": [2.67]}, "own_bonds_Å": {"Nb1–C2": 2.25, "Nb1–C6": 2.24, "Nb1–C10": 2.58, "Nb1–Cl14": 2.93}, "bader_charge_e": -0.85, "bader_charges_e": {"Nb1": 1.29, "C2": -0.52, "C6": -0.38, "C10": -0.72, "Cl14": -0.62}, "work_function_eV": {"clean": 4.98, "with_it": 4.73}, "d_band_centre_of_the_bonded_atoms_when_clean_eV": 0.62, "largest_move_of_a_slab_atom_Å": 0.29, "wavenumbers_cm-1": "107i 91 93 113 120 158 170 182 199 223 239 277 347 378 396 428 453 469 564 578 611 657 698 725 1149 1218 1229 1296 1331 1382 1384 1392 1415 2666 2821 2887 2916 2943 2984 2989 3020 3034", "structure_Å": "Nb1 0.00 0.00 1.11; C2 2.09 -0.47 1.78; H3 3.05 -0.88 1.35; H4 2.40 0.46 2.29; H5 1.83 -1.23 2.54; C6 -0.11 0.32 3.32; H7 0.84 0.57 3.82; H8 -0.46 -0.65 3.72; H9 -0.85 1.09 3.60; C10 -2.45 0.71 1.47; H11 -3.50 0.45 1.27; H12 -2.40 1.62 2.09; H13 -2.08 -0.16 2.06; Cl14 0.61 2.86 1.34; Si(s) -0.10 -0.52 -1.89; Nb(s) 0.68 1.94 -1.10; Nb(s) 2.13 -0.93 -0.63; Si(s) -1.84 1.02 -0.37; Si(s) -0.29 -2.30 0.16; Si(s) 1.61 4.49 -0.53"}}, "notes_on_the_results": {"doubts": ["Nb(CH3)3* moves an atom of the slab by 0.84 Å, so it doesn't simply lie on the face as that was cut."]}, "run_times": ["a search for a fragment's poses with the learned potential PET-MAD (101 atoms): 747 s on 16 vCPUs (AMD EPYC).", "a search for a step's saddles with the learned potential PET-MAD, 2 runs (101 atoms): 1,014 to 1,069 s each on 16 vCPUs (AMD EPYC, Intel Xeon).", "rev-vdW-DF2 search for a saddle and its ends in our DFT code, with the learned potential PET-MAD choosing the steps, 3 runs (101 atoms): 1,409 to 5,128 s each on 16 vCPUs (Intel Xeon).", "rev-vdW-DF2 relaxation of a slab in our DFT code (87 atoms): 33 s on 16 vCPUs (AMD EPYC).", "rev-vdW-DF2 single point on a slab in our DFT code, with a search for lower electronic states, 3 runs (87 to 101 atoms): 16 to 384 s each on 16 vCPUs (AMD EPYC, Intel Xeon).", "r²SCAN+rVV10 single point on a slab in our DFT code, with a search for lower electronic states, 2 runs (87 to 101 atoms): 89 to 251 s each on 16 vCPUs (AMD EPYC, Intel Xeon).", "optB88-vdW single point on a slab in our DFT code, with a search for lower electronic states, 2 runs (87 to 101 atoms): 48 to 54 s each on 16 vCPUs (AMD EPYC).", "RPBE single point on a slab in our DFT code, with a search for lower electronic states, 2 runs (87 to 101 atoms): 24 to 65 s each on 16 vCPUs (AMD EPYC, Intel Xeon).", "searches for saddles and their ends with a learned potential, and not DFT (101 atoms): 34 s on one shared H100.", "rev-vdW-DF2 force constants of an adsorbate by finite differences in our DFT code, 3 runs (101 atoms): 388 to 545 s each on 16 vCPUs (AMD EPYC)."]}